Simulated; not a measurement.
{"step": "MoO2Cl2* → MoO2Cl* + Cl*", "covered_by": "Si*, 6 in the cell, or 5.4 a nm²", "face": "Mo(321)", "about": "Part of a network of reactions for the thermal atomic layer deposition of Mo on itself. The slab was cut from the crystal at rev-vdW-DF2's lattice (a = 3.149 Å), and is 8.2 Å thick, with its lowest 45% of atoms held. It has narrow (110) terraces, between close-packed steps. In rev-vdW-DF2's tests of this slab with Cl, CO and an adatom, a finer k-mesh than the energies' moved an energy of adsorption by up to 0.02 eV (0.9%), a wider cell (where the site was the same) by 0.010 eV (0.5%), and more held layers by 0.007 eV (0.4%), where the percentages are of those energies' mean size.", "method": "Plane-wave PAW DFT in our DFT code. rev-vdW-DF2 made the structures and vibrations, from starts that learned potentials proposed, and r²SCAN+rVV10, optB88-vdW and RPBE are single points on those structures. optB88-vdW is close kin to rev-vdW-DF2, so their agreement shows little. RPBE has no dispersion, so it binds large fragments too weakly, to the slab and to each other. A star marks what is adsorbed. Energies are electronic, with no zero-point energy unless they say so. PET-MAD ran with D3 dispersion. The slab is Mo66, with its lowest 30 atoms held, in a cell of 1.11 nm² by 25 Å, with a dipole correction. Its k-mesh is 2×2 shifted for structures and 3×3 for energies, which are extrapolated from a Gaussian smearing of 0.2 eV. Each energy had a search for lower electronic states. rev-vdW-DF2's also tested for a magnet, and the other methods have spin only where it found one. In a bond or a structure the slab's atoms are marked (s) and the layer's (l), and z is from the slab's highest atom under the layer alone. Atoms count as bonded within 1.22 times the sum of their covalent radii plus 0.1 Å, and hollows of different stacking aren't told apart. Wavenumbers are with the slab held still, so by the reduced mass the stretch of a bond to one of its atoms is too low, by up to about half where that atom is much the lighter. The layer is held still too, so the stretch of a heavy atom's bond to one of its light atoms can be several times too low. The layer serves as the surface. Its atoms stay near their places in the lowest arrangement found in which all touch the slab, and none of the slab's moves by over about 1.8 Å. Each energy is taken against that layer alone. Whatever the equation names is added to the whole layer. Whether such a layer would form, or last at a process's temperature, isn't tested here. Each reactant and product is at its lowest found, in a cell of its own with the whole layer.", "the_layer_alone_in_rev-vdW-DF2": {"copies_by_their_bonds": {"Si to 6 Mo": 6}, "contacts_of_bonding_length_between_copies": {"Si–Si": 6}}, "search": "The learned potential PET-MAD began 18 scans and 40 guesses with the bonds half made, and refined the lowest. DFT tried 2 of its lowest paths, and a lower one may exist. Moves between sites are taken to be faster than the step.", "known_errors": ["Against 15 barriers of small molecules on Ru, Rh, Ir and NiAl, derived from measurements (three are those of functionals that match molecular beams, one of them RPBE), the mean absolute error was 0.41 eV (46% of the mean size) in rev-vdW-DF2, 0.50 (55%) in r²SCAN+rVV10, 0.35 (39%) in optB88-vdW and 0.16 (18%) in RPBE. On average rev-vdW-DF2 put the 7 from the gas 0.56 eV (77%) too low, the 5 splittings on the surface 0.29 eV (31%) too low and the 3 recombinations 0.28 eV (22%) too high. In rev-vdW-DF2, 29 differences between them of over 0.2 eV (0.87 on average) were 58% off, and 86% had the right sign. So rev-vdW-DF2 missed our pass mark (0.2 eV and 25%, with differences under 50% off and 85% right in sign). RPBE met it. Trends between faces are barely tested. No measured case had a halogen, a precursor or a large ligand, or was on Mo or a silicide.", "In all 26 whole reactions that were checked against tabulated enthalpies (of metal halides, carbonyls and RuO₄), all four methods put the way from the gaseous precursor to the film too far uphill, by a mean 1.6 to 1.9 eV a molecule (47% to 57% of the mean size). Their spread doesn't show this error, and how it's shared among the steps is unknown.", "That check is of clean faces. Among spectators only two values were checked, water's binding among O on Ru and CO's barrier to burning among O on Rh (with 0.44 of a layer, against the measured 0.5), and the mean absolute error was 0.18 eV (20% of the mean size) in rev-vdW-DF2, 0.33 (37%) in r²SCAN+rVV10, 0.18 (21%) in optB88-vdW and 0.27 (30%) in RPBE. These are too few for a pass.", "A lower arrangement may exist. A fragment that is no step's reactant has seldom had such a start.", "Of 161 random states and tops on covered faces, a search twice as long from another seed found one lower by over 0.1 eV for 29 (18%), by 1.12 eV at most, and only a higher one for 25. It found one for 1 of the 2 that had none.", "In 14 random cases with no spin in the narrower cells, VASP's r²SCAN+rVV10 gave the saddles' heights over their two ends within 0.008 eV of this program's on average (1.0% of their mean size), and 0.04 eV at worst."], "outcome": "The top is a saddle that was converged on DFT's forces, with a negative curvature along its mode. DFT relaxations from its two sides gave the structures before and after it. Those could stop at 0.05 eV/Å, so either may be a shelf and no true minimum.", "top_above_the_reactants_eV": {"covered": {"rev-vdW-DF2": 0.59, "r²SCAN+rVV10": 0.71, "optB88-vdW": 0.59, "RPBE": 0.47, "range": "0.24 eV, 41% of their mean size (0.12 eV without RPBE)"}}, "top_above_the_free_molecule_eV": {"covered": {"rev-vdW-DF2": -3.3, "r²SCAN+rVV10": -3.64, "optB88-vdW": -3.29, "RPBE": -1.54, "range": "2.10 eV, 71% of their mean size (0.35 eV without RPBE)", "signs": "agree"}}, "rates": {"about": "By transition-state theory, at kT/h over the highest in free energy of the top and the two sides, with no tunnelling, diffusion or count of equivalent paths. Where two fragments meet, a constant is per site, and is to be multiplied by both coverages. The adsorbate's atoms vibrate harmonically on a rigid slab, with imaginary modes and those under 50 cm⁻¹ raised to that, which understates the entropy of what is loosely bound. They leave out the layer's own vibrations and the entropy of its arrangements. The products apart have no energy here, so no rise to them is counted.", "°C": [200, 300, 400], "forward": {"rev-vdW-DF2_zero_point_change_to_the_top_eV": -0.03, "rev-vdW-DF2_prefactor_over_the_top_at_300_°C_per_s": "1.8e+13", "log10_rate_constant_per_s": {"rev-vdW-DF2": [7.2, 8.3, 9.0], "r²SCAN+rVV10": [6.0, 7.3, 8.2], "optB88-vdW": [7.2, 8.3, 9.1], "RPBE": [8.4, 9.3, 9.9], "range": [2.4, 2.0, 1.7], "range_without_RPBE": [1.2, 1.0, 0.9]}}, "from_the_gas": {"about": "Of an ideal gas that is trapped at every collision, and then either leaves or takes this step, on 15 sites a nm².", "collisions_per_site_and_s_at_10_Pa": [5700.0, 5200.0, 4800.0], "log10_chance_per_collision": {"rev-vdW-DF2": [0.0, 0.0, 0.0], "r²SCAN+rVV10": [0.0, 0.0, 0.0], "optB88-vdW": [0.0, 0.0, 0.0], "RPBE": [0.0, 0.0, 0.0], "range": [0.0, 0.0, 0.0], "range_without_RPBE": [0.0, 0.0, 0.0]}}}, "in_rev-vdW-DF2": {"apart": {"MoO2Cl2*": "Mo to 4 Mo and 2 Si; Cl to 1 Mo (×2); O to 1 Si (×2)"}, "along_the_path": {"before": {"eV_against_the_top_on_the_structures_mesh": -0.27, "parting_Mo1–Cl3_Å": 2.45, "bonded": "Mo to 4 Mo and 1 Si; Cl to 1 Si; Cl to 1 Mo; O to 1 Mo; O to 1 Si"}, "top": {"eV_against_the_top_on_the_structures_mesh": 0.0, "parting_Mo1–Cl3_Å": 2.95, "bonded": "Mo to 3 Mo and 2 Si; Cl to 2 Mo; O to 1 Mo; O to 1 Si"}, "after": {"eV_against_the_top_on_the_structures_mesh": -0.16, "parting_Mo1–Cl3_Å": 3.82, "bonded": "Mo to 4 Mo and 1 Si; Cl to 2 Mo; O to 1 Mo; O to 1 Si"}}, "at_the_top": {"bonds_to_the_slab_Å": {"Mo1–Mo(s)": [2.58, 3.07, 3.17], "Mo1–Si(l)": [3.0, 3.08], "Cl3–Mo(s)": [2.47, 2.67], "O4–Mo(s)": [2.06], "O5–Si(l)": [1.68]}, "own_bonds_Å": {"Mo1–Cl2": 2.36, "Mo1–Cl3": 2.95, "Mo1–O4": 1.8, "Mo1–O5": 1.92}, "bader_charge_e": -1.86, "bader_charges_e": {"Mo1": 1.48, "Cl2": -0.52, "Cl3": -0.58, "O4": -0.94, "O5": -1.3}, "work_function_eV": {"the_layer_alone": 4.76, "with_it": 5.22}, "wavenumbers_cm-1": "72i 45 74 75 98 135 170 196 228 254 323 395 532 592 708", "structure_Å": "Mo1 0.00 0.00 1.87; Cl2 -1.84 0.06 3.35; Cl3 -0.77 2.84 2.14; O4 1.74 0.43 2.07; O5 0.02 -1.91 2.07; Mo(s) -0.59 0.10 -0.64; Mo(s) 0.47 2.53 0.02; Mo(s) 2.46 0.67 0.16; Si(l) -2.77 -0.63 0.68; Si(l) -0.66 -2.70 0.75; Mo(s) -1.51 4.34 0.06"}}, "notes": ["On the clean face's lowest proposed path DFT found no saddle, as it only falls towards the products, so there is no top to compare."], "doubts": ["Some of these results are doubtful; see the notes after them."], "notes_on_the_results": {"doubts": ["On PET-MAD 42 of 112 starts of MoO2Cl2* broke up, so it may split as it lands. Its state is only the lowest that stayed whole.", "In rev-vdW-DF2 2 of 5 starts of MoO2Cl2* on the clean face didn't stay as they were. The lowest of those became MoO2Cl* + Cl*, 0.04 eV above the given state, which may be short-lived.", "On PET-MAD 71 of 112 starts of MoO2Cl2* on the clean face broke up, so it may split as it lands. Its state is only the lowest that stayed whole."]}, "run_times": ["a search for a fragment's layers with the learned potential PET-MAD (92 atoms): 1,812 s on 16 vCPUs (AMD EPYC).", "anneals by molecular dynamics, and relaxations with a learned potential, and not DFT (72 atoms): 118 s on one shared H100.", "relaxations with a learned potential, and not DFT (72 atoms): 1 s on one shared H100.", "rev-vdW-DF2 relaxation of a slab in our DFT code, 3 runs (72 atoms): 75 to 184 s each on 16 vCPUs (AMD EPYC, Intel Xeon).", "rev-vdW-DF2 single point on a slab in our DFT code, with a search for lower electronic states, 3 runs (72 to 77 atoms): 23 to 786 s each on 16 vCPUs (AMD EPYC, Intel Xeon).", "a search for a fragment's poses with the learned potential PET-MAD (77 atoms): 1,205 s on 16 vCPUs (AMD EPYC).", "a search for a step's saddles with the learned potential PET-MAD (77 atoms): 1,037 s on 16 vCPUs (Intel Xeon).", "rev-vdW-DF2 search for a saddle and its ends in our DFT code, with the learned potential PET-MAD choosing the steps (77 atoms): 1,750 s on 16 vCPUs (AMD EPYC).", "r²SCAN+rVV10 single point on a slab in our DFT code, with a search for lower electronic states, 2 runs (72 to 77 atoms): 170 to 201 s each on 16 vCPUs (AMD EPYC).", "optB88-vdW single point on a slab in our DFT code, with a search for lower electronic states, 2 runs (72 to 77 atoms): 59 to 64 s each on 16 vCPUs (AMD EPYC, Intel Xeon).", "RPBE single point on a slab in our DFT code, with a search for lower electronic states, 2 runs (72 to 77 atoms): 42 to 57 s each on 16 vCPUs (AMD EPYC, Intel Xeon).", "rev-vdW-DF2 force constants of an adsorbate by finite differences in our DFT code (77 atoms): 1,341 s on 16 vCPUs (Intel Xeon)."]}